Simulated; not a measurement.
{"material": "amorphous SiO₂/largely crystalline HfO₂ with an oxide layer of 75% Zr and 25% Ga", "family": "dipole layers between amorphous silica and largely crystalline hafnia", "design": {"dopant": "Ga", "codopant": "Zr", "share": 75}, "added_cations_1e14_per_cm2": {"Ga": 1.81, "Zr": 5.44}, "method": "Learned potentials made this structure. NEP89 quenched the two films, and PET-MAD relaxed them, and then, with every mass set to 25 u, melted the middle of the stack at 5000 K, held it at 3200 K for 4.5 ps, cooled it to 1400 K in 9 ps and then to 100 K, and relaxed it. r²SCAN at 500 eV (PAW, Γ point, dipole correction) then relaxed it for up to 12 steps, towards 0.12 eV/Å. Atoms tagged 0 stayed where the potentials put them, and those tagged 2 moved as one body. The undoped stacks' and crystalline oxides' values were calculated beforehand in the DFT code, with the same PAW files. A threshold shift is the vacuum step of a blank, which is the same stack with a layer of HfO₂, less this stack's.", "check_against_measurements": "This method missed its check: for six elements, differences between mean shifts were 0.32 V off, where 0.25 was allowed and predicting no change gives 0.44. That supports a large change's direction, and not its size. The other quantities are unchecked. No measured shift was compared for Ga. No measured shift was compared for Zr.", "limits": "There is no silicon channel, gate metal or fixed charge, and the layer was put at the interface by hand. The potentials have no explicit long-range electrostatics. PET-MAD's energies favour large dipoles more than r²SCAN's do, so it probably exaggerates differences between layers. The slab's free faces can set its gap. The melt's height is fixed by an assumed volume for each oxide, which the added thickness mostly repeats.", "note": "This is one small glass. Its step scatters from glass to glass by 0.6 to 1.2 V, depending on the layer, so only the mean of many is a prediction. A state's shares are as the DFT code divides it among the atoms, and another division would give other shares.", "zero_of_the_shifts": "The blank only adds HfO₂ to HfO₂, which should shift nothing, yet its vacuum step lies 0.26 ± 0.05 V from that of the stack with no layer, for an unknown cause. So the zero of these shifts is unsure by about that much, and those from the blank were mostly more negative than the measured ones. This layer's mean shift is negative from the blank and positive from the stack with no layer, so the calculation doesn't show which way it moves a threshold.", "threshold_shift_of_all_cells_V": {"mean": -0.152, "standard_error": 0.068, "cells": 128, "mean_from_the_stack_with_no_layer": 0.113}, "r2SCAN": {"vacuum_step_hafnia_less_silica_eV": -0.885, "slab_gap_eV": 4.06, "highest_filled_state_shares": {"O": 0.95, "Si": 0.0, "Hf": 0.04, "Ga": 0.0, "Zr": 0.0}, "lowest_empty_state_shares": {"O": 0.57, "Si": 0.12, "Hf": 0.02, "Ga": 0.21, "Zr": 0.08}, "threshold_shift_V": -0.659, "largest_force_left_eV_per_angstrom": 1.517, "dopants": {"Ga": {"effective_coordination_number": 3.69, "oxygen_bond_angstrom": 1.853, "share_of_its_oxygens_on_Si": 0.67, "share_of_its_oxygens_on_Hf": 0.0}, "Zr": {"effective_coordination_number": 5.61, "oxygen_bond_angstrom": 2.094, "share_of_its_oxygens_on_Si": 0.35, "share_of_its_oxygens_on_Hf": 0.5}}, "Si_O_Si_bridges": 41, "oxygens_on_one_Si": 15, "O_O_bonds": 0}, "structure_from_the_learned_potentials": {"cell_angstrom": [10.5, 10.5, 29.0], "elements": "O Si Si Si O O O Si O O O O O O O Si O O Si Si O O Si O O Si O O Si O Si O Si O Si O O O Si O O O O O Si Si O O O Si O O O O Si O O Si O O O O O Si O Si O Si Si Si O O O O O Hf O Hf O O Hf Hf Hf Hf Hf O O O Hf O O O O Hf O Hf O O O O O O O O O O O O O Hf O Hf Hf O Hf Hf O O O O Hf Hf O O O Hf O O Hf O Hf Hf Hf O O O Hf O O O O Hf O O O Ga O O O O Zr Ga O O O O O Zr Zr O Zr O O Zr O Zr O", "tags": "11101010011010101100010010001110100001111110111101101010100001010011101011112111111121212122222122121222122212212221111121112221112222112212212111111111111111111111111", "positions_angstrom": [[2.95, 7.428, 11.962], [5.578, 9.516, 9.978], [2.99, 9.444, 16.736], [6.634, 8.382, 7.493], [6.512, 4.464, 11.61], [3.826, 2.789, 8.808], [0.193, 8.495, 10.541], [9.465, 2.589, 8.261], [0.504, 2.255, 7.797], [2.081, 1.68, 13.735], [10.406, 5.81, 10.69], [0.215, 10.23, 7.754], [4.367, 8.412, 9.947], [9.564, 5.928, 6.073], [5.46, 2.516, 13.235], [0.152, 10.073, 6.119], [0.049, 3.231, 11.701], [7.153, 6.686, 10.678], [8.408, 1.641, 5.824], [4.251, 2.934, 7.268], [5.741, 6.997, 7.495], [6.006, 2.251, 10.623], [5.97, 5.375, 7.416], [7.142, 5.053, 6.352], [4.542, 5.879, 10.433], [5.689, 0.572, 6.086], [8.088, 7.968, 6.95], [10.138, 7.206, 8.384], [10.381, 1.799, 10.872], [2.107, 6.905, 9.592], [6.146, 5.453, 10.352], [8.391, 1.663, 7.459], [4.558, 1.823, 9.955], [6.766, 9.087, 8.935], [2.854, 0.858, 6.132], [1.548, 0.157, 5.46], [4.211, 0.313, 5.416], [1.138, 1.163, 9.986], [0.475, 7.079, 9.772], [4.496, 1.988, 16.228], [6.161, 9.827, 11.442], [9.396, 3.647, 14.648], [3.562, 1.757, 11.236], [4.683, 4.481, 6.969], [8.601, 5.083, 14.698], [2.512, 8.573, 13.075], [1.299, 5.192, 12.871], [9.237, 2.232, 9.812], [3.076, 2.492, 6.207], [8.522, 2.279, 14.285], [6.773, 7.551, 13.566], [6.43, 4.784, 8.852], [0.98, 9.193, 12.9], [9.149, 4.119, 7.864], [10.497, 4.857, 12.031], [2.651, 0.53, 7.742], [3.565, 9.781, 13.028], [9.586, 7.378, 6.85], [9.504, 0.503, 5.425], [8.792, 3.213, 5.425], [6.974, 1.133, 5.235], [4.852, 0.343, 9.395], [6.045, 9.573, 6.58], [6.518, 2.89, 12.032], [5.433, 1.809, 7.123], [8.686, 4.574, 6.37], [9.953, 0.447, 11.688], [10.23, 9.338, 11.845], [3.503, 7.151, 10.44], [1.196, 0.878, 8.376], [6.658, 0.176, 17.995], [10.424, 8.464, 5.953], [6.719, 2.663, 18.144], [10.033, 2.634, 18.234], [1.433, 5.146, 19.961], [6.589, 9.164, 19.451], [10.141, 1.21, 21.95], [3.237, 4.114, 19.754], [4.937, 2.612, 20.056], [10.074, 0.184, 18.035], [4.997, 1.449, 18.249], [10.17, 4.019, 19.677], [10.095, 9.248, 19.566], [8.357, 1.346, 18.51], [6.641, 4.989, 23.338], [3.834, 4.111, 14.581], [4.892, 8.941, 23.702], [2.823, 8.155, 17.788], [4.892, 7.573, 22.232], [3.03, 5.426, 18.049], [3.137, 3.738, 21.752], [6.641, 6.456, 21.944], [10.144, 3.738, 21.755], [10.14, 4.987, 23.341], [3.139, 1.209, 21.947], [0.903, 0.905, 15.05], [4.888, 3.691, 23.703], [1.394, 8.937, 23.704], [2.57, 7.705, 14.414], [10.14, 6.457, 21.948], [4.916, 4.374, 16.935], [1.393, 3.69, 23.715], [1.39, 0.88, 23.765], [8.391, 0.884, 23.764], [8.311, 7.834, 19.866], [8.387, 6.135, 23.762], [6.648, 3.736, 21.755], [4.892, 0.882, 23.757], [1.389, 10.334, 19.813], [4.891, 2.322, 22.231], [6.648, 8.986, 21.749], [1.24, 1.414, 18.472], [1.39, 7.572, 22.229], [1.39, 6.134, 23.762], [8.392, 7.574, 22.23], [1.362, 6.584, 18.458], [4.955, 5.155, 19.749], [1.472, 7.807, 20.081], [8.356, 2.585, 20.143], [8.475, 5.138, 19.806], [10.141, 10.234, 23.335], [3.184, 9.243, 19.658], [1.311, 2.577, 20.139], [3.068, 0.133, 17.914], [3.143, 6.458, 21.948], [6.643, 10.237, 23.334], [10.143, 8.986, 21.748], [9.544, 1.042, 14.439], [6.696, 4.054, 19.63], [4.856, 10.41, 19.713], [1.39, 2.325, 22.238], [8.393, 2.326, 22.236], [3.14, 10.234, 23.334], [8.396, 3.692, 23.713], [10.298, 5.363, 18.078], [6.644, 7.996, 17.622], [3.14, 4.986, 23.339], [6.644, 1.208, 21.944], [6.845, 5.456, 18.038], [4.893, 6.134, 23.765], [8.394, 8.94, 23.705], [5.028, 6.266, 17.834], [3.14, 8.986, 21.747], [8.337, 10.352, 19.875], [1.766, 5.19, 15.801], [7.057, 9.326, 12.917], [4.856, 7.867, 19.832], [8.815, 8.653, 12.344], [6.636, 9.999, 14.497], [9.155, 5.532, 12.984], [5.767, 3.407, 15.329], [7.904, 6.824, 12.323], [7.36, 2.18, 15.384], [1.453, 2.133, 16.452], [10.247, 7.895, 18.079], [7.034, 4.773, 14.489], [4.886, 6.803, 15.9], [2.98, 3.691, 16.493], [2.654, 5.72, 14.207], [8.809, 6.144, 15.869], [6.048, 8.397, 15.615], [7.933, 2.413, 12.714], [1.701, 9.789, 15.843], [3.831, 1.233, 13.075], [3.067, 2.689, 18.338], [8.593, 6.494, 18.112], [4.415, 9.464, 16.026]]}, "structure_after_r2SCAN": {"cell_angstrom": [10.5, 10.5, 29.0], "elements": "O Si Si Si O O O Si O O O O O O O Si O O Si Si O O Si O O Si O O Si O Si O Si O Si O O O Si O O O O O Si Si O O O Si O O O O Si O O Si O O O O O Si O Si O Si Si Si O O O O O Hf O Hf O O Hf Hf Hf Hf Hf O O O Hf O O O O Hf O Hf O O O O O O O O O O O O O Hf O Hf Hf O Hf Hf O O O O Hf Hf O O O Hf O O Hf O Hf Hf Hf O O O Hf O O O O Hf O O O Ga O O O O Zr Ga O O O O O Zr Zr O Zr O O Zr O Zr O", "tags": "11101010011010101100010010001110100001111110111101101010100001010011101011112111111121212122222122121222122212212221111121112221112222112212212111111111111111111111111", "positions_angstrom": [[3.011, 7.483, 11.952], [5.567, 9.536, 9.96], [2.535, 8.792, 16.006], [6.634, 8.382, 7.493], [6.481, 4.463, 11.584], [3.826, 2.789, 8.808], [0.203, 8.483, 10.447], [9.465, 2.589, 8.261], [0.504, 2.255, 7.797], [1.976, 1.94, 13.64], [10.453, 5.789, 10.65], [0.215, 10.23, 7.754], [4.354, 8.436, 9.906], [9.564, 5.928, 6.073], [5.554, 2.395, 13.22], [0.152, 10.073, 6.119], [0.147, 3.234, 11.67], [7.183, 6.664, 10.556], [8.408, 1.641, 5.824], [4.251, 2.934, 7.268], [5.741, 6.997, 7.495], [6.033, 2.274, 10.561], [5.97, 5.375, 7.416], [7.142, 5.053, 6.352], [4.548, 5.896, 10.421], [5.689, 0.572, 6.086], [8.088, 7.968, 6.95], [10.138, 7.206, 8.384], [10.424, 1.823, 10.846], [2.134, 6.9, 9.582], [6.141, 5.447, 10.329], [8.391, 1.663, 7.459], [4.569, 1.846, 9.959], [6.766, 9.087, 8.935], [2.854, 0.858, 6.132], [1.548, 0.157, 5.46], [4.211, 0.313, 5.416], [1.172, 1.167, 9.976], [0.503, 7.044, 9.734], [4.159, 1.557, 15.391], [6.116, 9.828, 11.443], [9.338, 3.478, 14.494], [3.6, 1.815, 11.243], [4.683, 4.481, 6.969], [8.443, 4.847, 14.421], [2.444, 8.587, 13.002], [1.349, 5.3, 12.856], [9.259, 2.236, 9.812], [3.076, 2.492, 6.207], [8.431, 2.128, 14.162], [6.602, 7.39, 13.315], [6.43, 4.784, 8.852], [0.866, 9.126, 12.794], [9.149, 4.119, 7.864], [10.591, 4.86, 12.008], [2.651, 0.53, 7.742], [3.276, 9.948, 13.064], [9.586, 7.378, 6.85], [9.504, 0.503, 5.425], [8.792, 3.213, 5.425], [6.974, 1.133, 5.235], [4.851, 0.363, 9.381], [6.045, 9.573, 6.58], [6.507, 2.88, 11.999], [5.433, 1.809, 7.123], [8.686, 4.574, 6.37], [10.017, 0.433, 11.639], [10.146, 9.294, 11.697], [3.527, 7.164, 10.415], [1.196, 0.878, 8.376], [6.157, -0.494, 17.36], [10.424, 8.464, 5.953], [6.076, 2.041, 17.418], [9.527, 1.982, 17.56], [0.951, 4.402, 19.26], [6.147, 8.578, 18.913], [9.674, 0.506, 21.286], [2.848, 3.525, 19.086], [4.448, 1.918, 19.405], [9.572, -0.472, 17.426], [4.445, 0.72, 17.694], [9.71, 3.335, 19.005], [9.63, 8.611, 18.96], [7.891, 0.698, 17.722], [6.174, 4.285, 22.674], [3.699, 3.862, 14.1], [4.425, 8.237, 23.039], [2.262, 7.604, 17.116], [4.425, 6.869, 21.568], [2.759, 5.269, 17.992], [2.669, 3.035, 21.088], [6.174, 5.753, 21.28], [9.677, 3.034, 21.091], [9.673, 4.284, 22.677], [2.672, 0.505, 21.283], [0.717, 0.506, 14.284], [4.421, 2.988, 23.039], [0.926, 8.234, 23.04], [2.454, 7.758, 14.401], [9.673, 5.754, 21.284], [4.177, 3.864, 16.619], [0.926, 2.987, 23.051], [0.923, 0.176, 23.101], [7.924, 0.18, 23.1], [7.859, 7.182, 19.298], [7.92, 5.432, 23.098], [6.181, 3.032, 21.091], [4.425, 0.178, 23.093], [0.917, 9.66, 19.177], [4.424, 1.619, 21.567], [6.181, 8.282, 21.085], [0.756, 0.729, 17.793], [0.923, 6.868, 21.566], [0.922, 5.43, 23.098], [7.924, 6.871, 21.566], [0.915, 5.906, 17.784], [4.682, 4.506, 19.254], [1.024, 7.129, 19.439], [7.824, 1.862, 19.424], [7.981, 4.462, 19.188], [9.674, 9.531, 22.671], [2.658, 8.571, 18.992], [0.815, 1.858, 19.47], [2.616, -0.474, 17.338], [2.675, 5.754, 21.284], [6.176, 9.534, 22.67], [9.676, 8.283, 21.084], [9.304, 0.777, 14.144], [6.287, 3.334, 18.99], [4.386, 9.742, 19.145], [0.923, 1.621, 21.575], [7.926, 1.623, 21.573], [2.673, 9.53, 22.67], [7.929, 2.988, 23.05], [9.809, 4.697, 17.431], [6.206, 7.316, 17.195], [2.673, 4.283, 22.675], [6.177, 0.505, 21.28], [6.446, 4.662, 17.192], [4.425, 5.431, 23.101], [7.927, 8.237, 23.041], [4.656, 5.727, 17.48], [2.673, 8.282, 21.083], [7.864, 9.725, 19.197], [1.697, 4.854, 15.641], [7.007, 9.223, 12.869], [4.428, 7.202, 19.16], [8.759, 8.612, 12.234], [6.694, 9.675, 14.548], [9.118, 5.406, 12.839], [5.739, 3.18, 15.454], [7.909, 6.747, 12.199], [7.396, 1.932, 15.379], [0.898, 1.614, 15.898], [9.786, 7.251, 17.519], [6.914, 4.4, 14.23], [4.437, 6.335, 15.426], [2.514, 2.903, 15.677], [2.847, 5.602, 14.268], [8.483, 6.038, 15.464], [5.78, 8.039, 15.32], [7.941, 2.35, 12.579], [1.211, 9.528, 15.438], [3.84, 1.425, 13.16], [2.592, 2.109, 17.63], [8.164, 5.876, 17.609], [4.144, 9.05, 15.711]]}, "run_times": ["melt and quench of 2 cells with the learned potential PET-MAD, 64 runs (167 atoms): 3,161 to 8,061 s each on 4 vCPUs (AMD EPYC).", "r²SCAN relaxation, 128 runs (167 atoms): 102 to 1,540 s each on 16 vCPUs (AMD EPYC, Intel Xeon).", "HSE06 single point, 4 runs (167 atoms): 429 to 644 s each on 16 vCPUs (AMD EPYC)."]}